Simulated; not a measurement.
{"material": "amorphous SiO₂/largely crystalline HfO₂ with an oxide layer of 50% Ba and 50% P", "family": "dipole layers between amorphous silica and largely crystalline hafnia", "design": {"dopant": "P", "codopant": "Ba", "share": 50}, "added_cations_1e14_per_cm2": {"Ba": 3.63, "P": 3.63}, "method": "Learned potentials made this structure. NEP89 quenched the two films, and PET-MAD relaxed them, and then, with every mass set to 25 u, melted the middle of the stack at 5000 K, held it at 3200 K for 4.5 ps, cooled it to 1400 K in 9 ps and then to 100 K, and relaxed it. r²SCAN at 500 eV (PAW, Γ point, dipole correction) then relaxed it for up to 12 steps, towards 0.12 eV/Å. Atoms tagged 0 stayed where the potentials put them, and those tagged 2 moved as one body. The undoped stacks' and crystalline oxides' values were calculated beforehand in the DFT code, with the same PAW files. A threshold shift is the vacuum step of a blank, which is the same stack with a layer of HfO₂, less this stack's. In trials with P alone, no chain of bonds joined the silica to the hafnia in 3 of 16 cells. The shift of such a cell is that of two separate faces with the oxide between them, and not of a bonded gate stack.", "check_against_measurements": "This method missed its check: for six elements, differences between mean shifts were 0.32 V off, where 0.25 was allowed and predicting no change gives 0.44. That supports a large change's direction, and not its size. The other quantities are unchecked. No measured shift was compared for Ba. No measured shift was compared for P.", "limits": "There is no silicon channel, gate metal or fixed charge, and the layer was put at the interface by hand. The potentials have no explicit long-range electrostatics. PET-MAD's energies favour large dipoles more than r²SCAN's do, so it probably exaggerates differences between layers. The slab's free faces can set its gap. The melt's height is fixed by an assumed volume for each oxide, which the added thickness mostly repeats.", "note": "This is one small glass. Its step scatters from glass to glass by 0.6 to 1.2 V, depending on the layer, so only the mean of many is a prediction. A state's shares are as the DFT code divides it among the atoms, and another division would give other shares.", "zero_of_the_shifts": "The blank only adds HfO₂ to HfO₂, which should shift nothing, yet its vacuum step lies 0.26 ± 0.05 V from that of the stack with no layer, for an unknown cause. So the zero of these shifts is unsure by about that much, and those from the blank were mostly more negative than the measured ones.", "threshold_shift_of_all_cells_V": {"mean": -0.84, "standard_error": 0.082, "cells": 128, "mean_from_the_stack_with_no_layer": -0.575}, "r2SCAN": {"vacuum_step_hafnia_less_silica_eV": -1.057, "slab_gap_eV": 4.036, "highest_filled_state_shares": {"Si": 0.0, "O": 0.96, "Hf": 0.01, "Ba": 0.01, "P": 0.02}, "lowest_empty_state_shares": {"Si": 0.0, "O": 0.4, "Hf": 0.6, "Ba": 0.0, "P": 0.0}, "threshold_shift_V": -0.738, "largest_force_left_eV_per_angstrom": 0.387, "dopants": {"Ba": {"effective_coordination_number": 5.43, "oxygen_bond_angstrom": 2.735, "share_of_its_oxygens_on_Si": 0.24, "share_of_its_oxygens_on_Hf": 0.48}, "P": {"effective_coordination_number": 3.89, "oxygen_bond_angstrom": 1.542, "share_of_its_oxygens_on_Si": 0.12, "share_of_its_oxygens_on_Hf": 0.5}}, "Si_O_Si_bridges": 46, "oxygens_on_one_Si": 4, "O_O_bonds": 0}, "structure_from_the_learned_potentials": {"cell_angstrom": [10.5, 10.5, 30.0], "elements": "Si O O Si O O Si O O O O O O O O O O O Si Si O Si O O O O Si Si O O Si O O Si Si O Si O Si Si O O O O Si Si O O O O O O O Si Si O O O Si Si Si O O Si O O O Si O O O Si O O O O Hf O O O O Hf O O O O Hf O O O O O O Hf O Hf O O Hf O O O O Hf Hf Hf Hf Hf O Hf Hf Hf Hf O Hf Hf Hf O Hf O O O O Hf O Hf O O O O O O O O O O Hf O O Hf O Hf O O Ba P Ba O O P Ba O O O O Ba O O O P P O O O O O", "tags": "0010011010001101100100001001101110110010011110000110110111001001011101011112112111121122221212222122122211212111212211221112211122121222112221121111111111111111111111", "positions_angstrom": [[9.808, 4.388, 6.058], [6.827, 3.411, 7.852], [10.34, 4.025, 13.415], [0.954, 9.727, 6.506], [6.502, 7.398, 5.51], [4.882, 6.72, 9.943], [2.968, 4.477, 9.195], [2.878, 5.903, 8.414], [8.669, 7.432, 9.853], [0.759, 0.532, 5.52], [5.803, 4.938, 6.062], [9.678, 7.114, 7.514], [5.266, 5.588, 12.321], [3.755, 1.394, 11.595], [9.866, 4.404, 7.673], [2.964, 8.29, 9.296], [9.213, 0.548, 9.653], [4.779, 7.23, 7.347], [6.358, 0.833, 6.494], [7.819, 0.194, 12.611], [8.28, 4.0, 5.664], [10.03, 7.358, 5.95], [0.396, 3.266, 5.565], [7.738, 0.859, 7.392], [6.39, 4.396, 10.268], [0.888, 8.255, 5.824], [6.811, 3.658, 6.256], [9.947, 6.814, 10.675], [2.371, 9.746, 11.363], [4.859, 0.7, 7.21], [0.001, 4.114, 9.136], [6.485, 9.947, 16.606], [5.704, 2.943, 12.339], [3.263, 0.778, 7.644], [5.826, 3.365, 9.133], [3.257, 4.809, 10.774], [3.914, 7.117, 8.69], [10.159, 9.804, 7.528], [5.371, 1.619, 11.443], [6.037, 6.415, 6.705], [4.265, 3.652, 8.671], [8.87, 1.411, 12.082], [5.77, 1.924, 9.88], [1.578, 3.688, 9.02], [4.146, 6.088, 11.262], [0.844, 1.93, 6.37], [7.196, 6.24, 7.864], [6.655, 10.052, 5.513], [10.175, 5.834, 5.384], [0.97, 1.348, 10.993], [10.496, 5.526, 9.907], [2.39, 1.992, 6.933], [0.689, 7.868, 10.802], [2.49, 0.762, 10.776], [7.415, 8.677, 5.907], [9.572, 6.375, 12.197], [9.713, 3.069, 10.095], [2.999, 0.85, 9.238], [9.21, 0.554, 8.039], [8.287, 7.394, 8.282], [9.841, 1.582, 10.769], [6.299, 2.237, 5.649], [8.869, 8.301, 5.262], [2.268, 8.26, 10.778], [10.222, 1.77, 7.57], [7.736, 4.559, 12.607], [6.346, 0.419, 11.905], [6.315, 4.374, 11.903], [7.6, 8.695, 7.549], [5.91, 8.719, 14.498], [2.43, 9.941, 7.174], [9.191, 5.052, 13.148], [2.938, 2.769, 20.593], [7.339, 0.365, 14.292], [6.213, 5.862, 21.04], [6.293, 9.116, 24.726], [6.431, 4.522, 19.42], [2.6, 5.594, 20.939], [2.795, 9.119, 24.728], [8.314, 3.339, 19.527], [7.001, 5.9, 16.251], [1.104, 1.528, 20.538], [1.16, 5.174, 18.104], [4.54, 6.713, 22.724], [7.582, 0.821, 18.749], [8.343, 8.869, 15.383], [4.538, 2.716, 24.3], [9.791, 6.677, 24.685], [1.042, 9.438, 22.915], [2.792, 3.864, 24.738], [7.428, 8.551, 19.654], [6.289, 1.423, 24.671], [7.922, 5.773, 19.084], [2.792, 0.053, 23.195], [1.034, 1.468, 22.715], [6.294, 0.054, 23.198], [4.538, 1.463, 22.714], [4.599, 0.377, 19.052], [9.793, 0.057, 23.201], [9.793, 9.121, 24.733], [9.907, 5.45, 21.067], [4.543, 9.436, 22.909], [8.042, 1.467, 22.719], [4.543, 7.97, 24.305], [9.767, 4.768, 19.065], [7.909, 1.619, 20.528], [1.039, 2.715, 24.305], [2.581, 4.263, 19.273], [6.286, 3.864, 24.728], [0.986, 7.21, 20.693], [6.329, 9.795, 18.662], [8.42, 7.175, 20.569], [8.044, 7.97, 24.305], [4.767, 8.261, 19.185], [6.29, 5.304, 23.204], [2.79, 5.305, 23.21], [4.351, 6.795, 20.592], [2.792, 0.28, 21.025], [1.042, 7.972, 24.31], [9.79, 1.425, 24.675], [1.725, 6.763, 15.768], [4.43, 5.306, 19.188], [2.854, 8.182, 21.048], [9.792, 5.307, 23.211], [8.045, 6.716, 22.723], [0.726, 7.294, 17.325], [9.76, 0.859, 20.956], [6.297, 0.33, 21.075], [8.042, 4.19, 22.918], [8.046, 9.438, 22.912], [10.103, 6.876, 19.154], [2.792, 6.676, 24.681], [2.812, 9.831, 17.249], [2.788, 1.422, 24.666], [1.041, 4.191, 22.923], [6.295, 6.674, 24.675], [3.078, 9.44, 19.38], [9.945, 8.299, 21.221], [4.537, 4.187, 22.913], [8.04, 2.718, 24.305], [9.789, 3.866, 24.737], [4.58, 1.564, 20.663], [0.642, 3.229, 19.616], [1.038, 6.718, 22.727], [1.329, 3.945, 15.518], [8.48, 5.763, 16.129], [7.573, 2.08, 16.382], [4.034, 4.504, 15.985], [0.412, 9.339, 16.916], [1.409, 10.484, 17.255], [4.516, 7.018, 15.821], [3.096, 7.237, 11.773], [9.071, 4.448, 16.792], [1.307, 0.272, 18.864], [9.348, 6.884, 16.694], [10.296, 8.42, 13.99], [8.886, 5.816, 14.595], [1.139, 1.228, 16.472], [4.969, 2.133, 15.994], [7.007, 9.494, 15.158], [4.559, 3.323, 16.803], [3.425, 3.049, 17.864], [1.94, 7.814, 18.857], [8.588, 9.341, 12.479], [6.058, 2.91, 20.598], [5.848, 3.686, 17.657]]}, "structure_after_r2SCAN": {"cell_angstrom": [10.5, 10.5, 30.0], "elements": "Si O O Si O O Si O O O O O O O O O O O Si Si O Si O O O O Si Si O O Si O O Si Si O Si O Si Si O O O O Si Si O O O O O O O Si Si O O O Si Si Si O O Si O O O Si O O O Si O O O O Hf O O O O Hf O O O O Hf O O O O O O Hf O Hf O O Hf O O O O Hf Hf Hf Hf Hf O Hf Hf Hf Hf O Hf Hf Hf O Hf O O O O Hf O Hf O O O O O O O O O O Hf O O Hf O Hf O O Ba P Ba O O P Ba O O O O Ba O O O P P O O O O O", "tags": "0010011010001101100100001001101110110010011110000110110111001001011101011112112111121122221212222122122211212111212211221112211122121222112221121111111111111111111111", "positions_angstrom": [[9.808, 4.388, 6.058], [6.827, 3.411, 7.852], [10.125, 4.347, 13.801], [0.954, 9.727, 6.506], [6.502, 7.398, 5.51], [4.874, 6.73, 9.939], [2.979, 4.485, 9.2], [2.878, 5.903, 8.414], [8.657, 7.456, 9.849], [0.759, 0.532, 5.52], [5.803, 4.938, 6.062], [9.678, 7.114, 7.514], [5.249, 5.641, 12.31], [3.75, 1.452, 11.596], [9.866, 4.404, 7.673], [2.969, 8.31, 9.265], [9.242, 0.566, 9.646], [4.779, 7.23, 7.347], [6.358, 0.833, 6.494], [7.863, 0.37, 12.494], [8.28, 4.0, 5.664], [10.03, 7.358, 5.95], [0.396, 3.266, 5.565], [7.738, 0.859, 7.392], [6.39, 4.44, 10.25], [0.888, 8.255, 5.824], [6.811, 3.658, 6.256], [9.953, 6.877, 10.66], [2.373, 9.785, 11.34], [4.859, 0.7, 7.21], [0.024, 4.175, 9.124], [6.86, 10.669, 16.465], [5.711, 3.012, 12.318], [3.263, 0.778, 7.644], [5.831, 3.393, 9.133], [3.253, 4.824, 10.781], [3.914, 7.117, 8.69], [10.159, 9.804, 7.528], [5.369, 1.684, 11.439], [6.037, 6.415, 6.705], [4.265, 3.652, 8.671], [8.887, 1.59, 11.987], [5.763, 1.959, 9.873], [1.585, 3.714, 9.012], [4.13, 6.121, 11.261], [0.844, 1.93, 6.37], [7.196, 6.24, 7.864], [6.655, 10.052, 5.513], [10.175, 5.834, 5.384], [0.99, 1.401, 10.985], [10.509, 5.579, 9.911], [2.39, 1.992, 6.933], [0.685, 7.945, 10.742], [2.504, 0.806, 10.768], [7.415, 8.677, 5.907], [9.603, 6.513, 12.2], [9.731, 3.121, 10.043], [3.011, 0.864, 9.235], [9.21, 0.554, 8.039], [8.287, 7.394, 8.282], [9.873, 1.649, 10.704], [6.299, 2.237, 5.649], [8.869, 8.301, 5.262], [2.269, 8.302, 10.738], [10.222, 1.77, 7.57], [7.726, 4.698, 12.576], [6.349, 0.488, 11.864], [6.306, 4.45, 11.887], [7.6, 8.695, 7.549], [6.212, 9.171, 14.544], [2.43, 9.941, 7.174], [9.058, 5.352, 13.249], [3.395, 3.712, 20.258], [7.561, 0.776, 14.113], [6.603, 6.695, 20.64], [6.786, 10.079, 24.337], [6.936, 5.471, 18.924], [3.118, 6.515, 20.547], [3.288, 10.081, 24.339], [8.806, 4.291, 19.27], [7.357, 6.814, 16.64], [1.574, 2.425, 20.17], [1.637, 6.035, 17.731], [5.032, 7.676, 22.334], [8.124, 1.724, 18.381], [8.673, 9.43, 15.308], [5.031, 3.678, 23.911], [10.284, 7.64, 24.296], [1.534, 10.4, 22.525], [3.284, 4.827, 24.348], [7.819, 9.462, 19.513], [6.782, 2.385, 24.281], [8.484, 6.706, 18.904], [3.285, 1.016, 22.805], [1.527, 2.43, 22.326], [6.786, 1.016, 22.808], [5.03, 2.425, 22.325], [5.034, 1.307, 18.69], [10.286, 1.02, 22.811], [10.286, 10.083, 24.343], [10.487, 6.414, 20.714], [5.035, 10.398, 22.52], [8.535, 2.429, 22.329], [5.036, 8.932, 23.915], [10.262, 5.652, 18.766], [8.393, 2.566, 20.143], [1.532, 3.678, 23.916], [3.074, 5.156, 18.899], [6.779, 4.827, 24.338], [1.517, 8.119, 20.286], [6.794, 10.741, 18.502], [8.976, 8.144, 20.254], [8.537, 8.932, 23.916], [5.236, 9.183, 18.79], [6.783, 6.267, 22.814], [3.283, 6.267, 22.821], [4.843, 7.703, 20.177], [3.266, 1.21, 20.637], [1.535, 8.934, 23.92], [10.282, 2.388, 24.286], [2.131, 7.584, 15.39], [4.89, 6.264, 18.69], [3.335, 9.122, 20.638], [10.284, 6.27, 22.822], [8.538, 7.678, 22.333], [1.169, 8.128, 16.957], [10.234, 1.787, 20.596], [6.762, 1.276, 20.658], [8.535, 5.152, 22.528], [8.539, 10.401, 22.523], [10.602, 7.799, 18.754], [3.285, 7.639, 24.292], [3.203, 10.759, 16.863], [3.28, 2.385, 24.276], [1.534, 5.154, 22.533], [6.788, 7.636, 24.286], [3.542, 10.367, 18.976], [10.519, 9.273, 20.792], [5.03, 5.149, 22.523], [8.533, 3.681, 23.915], [10.282, 4.829, 24.348], [5.038, 2.536, 20.274], [1.129, 4.12, 19.257], [1.53, 7.681, 22.338], [1.783, 4.629, 15.291], [8.702, 6.442, 16.067], [8.031, 2.763, 15.902], [4.514, 5.261, 15.627], [0.807, 10.161, 16.6], [1.774, 11.334, 16.914], [4.768, 7.803, 16.067], [3.066, 7.267, 11.736], [9.294, 5.148, 16.72], [1.71, 1.122, 18.518], [9.896, 7.412, 16.16], [10.491, 8.794, 13.723], [8.482, 6.255, 14.512], [1.436, 2.073, 16.15], [5.356, 2.855, 15.64], [7.311, 10.008, 15.11], [5.011, 4.068, 16.444], [3.857, 3.866, 17.524], [2.519, 8.627, 18.397], [8.614, 9.512, 12.32], [6.496, 3.862, 20.112], [6.306, 4.381, 17.289]]}, "run_times": ["melt and quench of 2 cells with the learned potential PET-MAD, 64 runs (166 atoms): 2,567 to 7,205 s each on 4 vCPUs (AMD EPYC, Intel Xeon).", "r²SCAN relaxation, 128 runs (166 atoms): 124 to 1,775 s each on 16 vCPUs (AMD EPYC, Intel Xeon).", "HSE06 single point, 4 runs (166 atoms): 391 to 830 s each on 16 vCPUs (AMD EPYC)."]}